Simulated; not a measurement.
{"formula": "La2Au", "space_group": "Pnma", "property": "plasma frequency and Fermi velocity", "method": {"name": "r²SCAN", "program": "The DFT code and BoltzTraP2 26.3.1", "known_error": "In our tests on 28 metals, its plasma frequencies missed the measured ones by 13% in the median and were mostly too high, most of all in the magnets Fe and FeSn, at 1.7 and 2.6 times the measured."}, "notes": ["BoltzTraP2 interpolated the bands from 1755 irreducible k-points. The sums over the Fermi surface are at 300 K, without spin–orbit coupling. The plasma frequency is Drude's, unscreened. All electrons are taken to have one mean free path λ, which isn't calculated. Correlations that make electrons heavier are left out."], "structure": {"cell": {"a": 7.463, "b": 5.173, "c": 9.514}, "sites": [["La", "4c", 0.0002, 0.25, 0.1722], ["La", "4c", 0.1501, 0.25, 0.5922], ["Au", "4c", 0.2416, 0.25, 0.9084]], "relaxed_in": "r²SCAN", "starting_structure": "a calculated one from the Materials Project"}, "values": {"plasma_frequency_eV": 2.81, "rms_fermi_velocity_1e5_m_per_s": 3.25, "resistivity_times_mean_free_path_1e-16_ohm_m2": 20.9, "lowest_plasma_frequency_eV": 2.13, "highest_plasma_frequency_eV": 3.1, "resistivity_times_mean_free_path_along_best_axis_1e-16_ohm_m2": 16.2, "resistivity_times_mean_free_path_along_worst_axis_1e-16_ohm_m2": 37.8}, "ground_state": {"method": "r²SCAN", "program": "dft", "energy_above_hull_meV_per_atom": 0, "magnetic_order": "none"}, "notes_on_the_results": {"notes": ["The plasma frequency is 3.10 eV along a, 3.09 along b and 2.13 along c, with a root mean square of 2.81.", "The resistivity times λ is 16.2 × 10⁻¹⁶ Ω m² along b, 18.2 along a and 37.8 along c, with a harmonic mean of 20.9."]}, "run_times": {"this_property": ["r²SCAN single point with band energies, 10 runs (12 atoms, 120 k-points): from 12 s (bands at 45 k-points) to 68 s (bands at 320 k-points) on 16 vCPUs, summing to 7.6 min.", "BoltzTraP2, band interpolation and Boltzmann transport, 5 runs (12 atoms, 10 bands): from 2 s (45 irreducible k-points) to 16 s (1,755 irreducible k-points) on 4 vCPUs (Intel Xeon), summing to 28 s.", "Together these used 2.1 vCPU-hours."]}}